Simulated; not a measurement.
{"formula": "RhS2", "space_group": "Pa-3", "property": "orbital make-up of the electronic states", "method": {"name": "r²SCAN, with Löwdin's projections of the states", "program": "our DFT code", "known_error": "In our tests on 61 crystals, our DFT code and VASP agreed within 0.05 eV on a centre and 1 point on a share nine times in ten, but another choice of orbitals often changes a share by 10 to 60% of itself, and typically moves a centre by 0.1 eV, or by 0.3 for an early metal's d and 0.7 for a metal's p."}, "notes": ["Our DFT code projects the states on free atoms' orbitals, made orthogonal by Löwdin's method, and our own script averages over energy, so counts and shares are approximate.", "A shell's centre is the mean energy of the middle 80% of its filled states, over all its element's atoms, and its marks are the means around their 10% and 90% points. Its count includes its share of the bonds, so a formally empty shell has one too.", "Energies are from the Fermi level, and states are counted down to −12 eV, or −17 for S 3p. A shell may have gaps between its marks, so its centre is a mean and needn't be a level. Weight in a distant band can pull a mark far out, and the centre too.", "Densities of states are of both spins, and are converged to about 5%, except beside narrow peaks and in dips. Those at the Fermi level are averaged over about 0.1 eV, so beside a steep edge they take in its tail.", "The rest of the states lies in shells that aren't named, such as most elements' outer s, or in no orbital, as between the atoms. Most metals' empty p shells aren't projected on, so their neighbours' counts and shares take in part of that weight.", "The remaining notes are on the crystal's structure and ground state.", "A real form can lie above another if it is made at high pressure or temperature. DFT can also misrank two forms, as r²SCAN puts rutile above anatase, and hcp Co above bcc."], "caution": "The crystal's structure or ground state is in some doubt; see the notes after the results.", "values": {"filled_shells": {"Rh 4d": {"electrons_per_atom": 8.0, "centre_eV": -3.61, "lower_mark_eV": -6.7, "upper_mark_eV": -1.8}, "S 3p": {"electrons_per_atom": 4.1, "centre_eV": -5.9, "lower_mark_eV": -8.3, "upper_mark_eV": -2.7}}, "states_at_the_fermi_level_per_eV_per_atom": 0.55, "mean_states_per_eV_per_atom_in_ranges_from_the_fermi_level": {"−1.5 to 0 eV": 0.22, "−0.3 to 0 eV": 0.58, "0 to 0.3 eV": 0.64, "0 to 1.5 eV": 0.68}, "shares_at_the_fermi_level_percent": {"Rh 4d": 54, "S 3p": 33, "the rest": 13}, "states_at_the_fermi_level_per_eV_per_atom_of_its_element": {"Rh 4d": 0.9, "S 3p": 0.27}}, "structure": {"cell": {"a": 5.739}, "sites": [["Rh", "4a", 0, 0, 0], ["S", "8c", 0.3926, 0.3926, 0.3926]], "relaxed_in": "r²SCAN", "starting_structure": "a calculated one from the Materials Project"}, "ground_state": {"method": "r²SCAN", "program": "our DFT code", "energy_above_hull_meV_per_atom": 91, "magnetic_order": "antiferromagnetic", "kind_of_order_is_decided_in_this_method": false}, "notes_on_the_results": {"notes": ["Within 1.5 eV of the Fermi level the density of states, per eV and atom and averaged over about 0.1 eV, is highest (0.82) at +0.55 eV. Unaveraged, it is under 0.002, as in a gap or a very light band, from about −2.22 to −0.62 eV.", "The remaining notes are on the crystal's structure and ground state.", "The crystal lies 91 meV per atom above another structure of this formula, one built by analogy with a form of IrS₂, in space group Pnma.", "The magnetic order is undecided, since the lowest states are too close to rank with confidence. DFT often gives a metal weak moments that the real one lacks, so this one's may not be real.", "In its magnetic order, a distortion strains the crystal by up to 0.3%, which is averaged out in the structure that is given.", "The ground state leaves out spin–orbit coupling, which is strong on Rh, and can change or remove the moments, and with them the order and any gap."]}, "run_times": {"this_property": ["Our DFT code, r²SCAN single point with density of states, 2 runs (24 atoms, 864-point k-mesh for the density of states, spin-polarised): 2.2 min (108 k-points) and 3.8 min (500 k-points) on 16 vCPUs (AMD EPYC)."]}}